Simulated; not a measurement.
{"formula": "Hg3ZrS2Cl6", "space_group": "P-3m1", "property": "refractive index and optical absorption", "method": {"name": "r²SCAN+rVV10 by independent particles, moved to HSE06's gap, without excitons, local fields, phonons or spin–orbit coupling", "program": "dft", "known_error": "In our tests on 54 crystals with direct gaps over 1.2 eV, it missed the refractive index measured below the gap by 3% on average, while Abbe numbers were about a quarter too high, and absorption near the edge was often only half the measured."}, "notes": ["Local fields would lower the index and the absorption most for light polarised perpendicular to its layers. In our tests on four layered semiconductors, that index less the one within the layers was 0.2 to 0.6 too high, so a large birefringence may be half the real one, and a small one many times too small or of the wrong sign. If p, d or f levels of Hg form a band edge, spin–orbit coupling mixes them, which can brighten a weak or forbidden transition, though not one that parity forbids, and can shrink the spread between polarisations.", "The onsets share the error of HSE06's gap. In our tests on 150 semiconductors to which it gave 1 to 4 eV, HSE06 missed the measured gap by 0.3 eV on average, and was up to about 1 eV too narrow in ionic ones.", "The remaining notes are on the crystal's structure and ground state.", "The gap of a halide in r²SCAN+rVV10 is typically 25 to 35% too narrow, by our tests."], "values": {"refractive_index_at_long_wavelengths": 2.08, "electronic_permittivity": 4.31, "refractive_index_at_589_nm": 2.16, "refractive_index_at_589_nm_by_polarisation": {"across c": 2.18, "along c": 2.11}, "birefringence_at_long_wavelengths": 0.067, "birefringence_at_589_nm": 0.075, "abbe_number": 18, "onset_of_direct_absorption_at_1_per_μm_eV": 4.16, "onset_above_band_gap_eV": 0.23, "onset_of_direct_absorption_at_10_per_μm_eV": 4.5, "direct_absorption_at_589_nm_per_μm": 0, "efficiency_of_an_ideal_solar_cell_0.5_μm_thick_by_direct_absorption_percent": 0.0}, "structure": {"cell": {"a": 7.435, "c": 6.943}, "sites": [["Hg", "3e", 0.5, 0, 0], ["Zr", "1b", 0, 0, 0.5], ["S", "2d", "1/3", "2/3", 0.1578], ["Cl", "6i", 0.1581, 0.8419, 0.7013]], "relaxed_in": "r²SCAN+rVV10", "starting_structure": "a calculated one from the Alexandria database"}, "ground_state": {"method": "r²SCAN+rVV10", "program": "dft", "energy_above_hull_meV_per_atom": 12, "magnetic_order": "none"}, "notes_on_the_results": {"notes": ["Every transition is moved up by 0.82 eV, which makes the least direct gap 4.13 eV, as in HSE06. The band gap in HSE06 is 3.93 eV, and without phonons nothing is absorbed between the two.", "The transition across r²SCAN+rVV10's least direct gap, at L, is forbidden or nearly so: its Kane energy 2|p|²/m is under 0.01 eV. The first transition at that point whose mean Kane energy is 1 eV or more lies 0.67 eV higher.", "Some polarisation reaches 1 per μm at 4.15 eV, and at 4.23 eV all of them do, a spread of 0.09 eV. By axis, it is first reached at 4.15 eV across c and 4.23 eV along c.", "Up to 11 eV, the mean ε₂, smoothed by 0.1 eV, has peaks of 8.0 at 5.6 eV and 4.7 at 6.8 eV.", "The remaining notes are on the crystal's structure and ground state.", "The crystal lies 12 meV per atom above another structure of this formula, a measured one (COD 1534936) in space group P2_1/c."]}, "run_times": {"this_property": ["HSE06 single point with band energies (12 atoms, 18 k-points, bands at 3 k-points): 20 s on 16 vCPUs (Intel Xeon).", "r²SCAN+rVV10 single point with independent-particle optics (12 atoms, 4×4×4 k-mesh, 128 bands, k·p interpolation between the k-points): 87 s on 4 vCPUs (Intel Xeon).", "r²SCAN+rVV10 single point with independent-particle optics (12 atoms, 4×4×4 k-mesh, 1 k-point for the optics, 31 empty bands): 41 s on 4 vCPUs (Intel Xeon).", "Together these used 14 vCPU-minutes."]}}